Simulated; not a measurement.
{"formula": "CuScZrSe4", "space_group": "Imma", "property": "orbital make-up of the electronic states", "method": {"name": "r²SCAN, with Löwdin's projections of the states", "program": "our DFT code", "known_error": "In our tests on 61 crystals, our DFT code and VASP agreed within 0.05 eV on a centre and 1 point on a share nine times in ten, but another choice of orbitals often changes a share by 10 to 60% of itself, and typically moves a centre by 0.1 eV, or by 0.3 for an early metal's d and 0.7 for a metal's p."}, "notes": ["Our DFT code projects the states on free atoms' orbitals, made orthogonal by Löwdin's method, and our own script averages over energy, so counts and shares are approximate.", "A shell's centre is the mean energy of the middle 80% of its filled states, over all its element's atoms, and its marks are the means around their 10% and 90% points. Its count includes its share of the bonds, so a formally empty shell has one too.", "Energies are from the Fermi level, and states are counted down to −12 eV, or −17 for Sc 3d, Zr 4d and Se 4p. A shell may have gaps between its marks, so its centre is a mean and needn't be a level. Weight in a distant band can pull a mark far out, and the centre too.", "Densities of states are of both spins, and are converged to about 5%, except beside narrow peaks and in dips. Those at the Fermi level are averaged over about 0.1 eV, so beside a steep edge they take in its tail.", "The rest of the states lies in shells that aren't named, such as most elements' outer s, or in no orbital, as between the atoms. Most metals' empty p shells aren't projected on, so their neighbours' counts and shares take in part of that weight.", "The d shell of Sc is wide enough to take in part of the neighbours' states, so its weight in the filled states and at the Fermi level can be too high.", "These states are calculated without spin–orbit coupling, which would split Se 4p.", "The remaining notes are on the crystal's structure and ground state.", "r²SCAN puts Cu's and Ag's filled d levels too high, so such a compound's gap is typically 0.6 to 1.1 eV too narrow, and can close."], "structure": {"cell": {"a": 7.717, "b": 7.732, "c": 10.929}, "sites": [["Cu", "4e", 0, 0.25, 0.6205], ["Sc", "4a", 0, 0, 0], ["Zr", "4c", 0.25, 0.25, 0.25], ["Se", "8h", 0, 0.0046, 0.2488], ["Se", "8i", 0.2437, 0.25, 0.0044]], "relaxed_in": "r²SCAN", "starting_structure": "a calculated one from the Alexandria database"}, "values": {"filled_shells": {"Cu 3d": {"electrons_per_atom": 9.7, "centre_eV": -1.8, "lower_mark_eV": -3.5, "upper_mark_eV": -0.9}, "Sc 3d": {"electrons_per_atom": 1.6, "centre_eV": null, "lower_mark_eV": null, "upper_mark_eV": -1.1}, "Zr 4d": {"electrons_per_atom": 2.6, "centre_eV": null, "lower_mark_eV": null, "upper_mark_eV": -1.2}, "Se 4p": {"electrons_per_atom": 4.7, "centre_eV": -3.15, "lower_mark_eV": -4.8, "upper_mark_eV": -1.2}}, "states_at_the_fermi_level_per_eV_per_atom": 0.015, "mean_states_per_eV_per_atom_in_ranges_from_the_fermi_level": {"−1.5 to 0 eV": 0.77, "−0.3 to 0 eV": 0.074, "0 to 0.3 eV": 0.017, "0 to 1.5 eV": 0.31}, "shares_at_the_fermi_level_percent": {"Se 4p": 54, "Cu 3d": 24, "Zr 4d": 12, "Sc 3d": 4, "the rest": 5}, "states_at_the_fermi_level_per_eV_per_atom_of_its_element": {"Cu 3d": 0.025, "Sc 3d": 0.005, "Zr 4d": 0.013, "Se 4p": 0.014}}, "ground_state": {"method": "r²SCAN", "program": "our DFT code", "energy_above_hull_meV_per_atom": 0, "magnetic_order": "none"}, "notes_on_the_results": {"notes": ["Part of Sc 3d lies far down, among the s bands, which pull its lower mark down to −8.9 eV, and can pull its centre too, which comes out at −2.92 eV, so neither is given as a value.", "Part of Zr 4d lies far down, among the s bands, which pull its lower mark down to −9.4 eV, and can pull its centre too, which comes out at −3.48 eV, so neither is given as a value.", "Within 1.5 eV of the Fermi level the density of states, per eV and atom and averaged over about 0.1 eV, is highest (1.53) at −1.45 eV. It stays above half of that from −1.73 to −0.78 eV, which reaches beyond those 1.5 eV. Within 1.5 eV of the Fermi level it is lowest (0.010) at +0.05 eV."]}, "run_times": {"this_property": ["Our DFT code, r²SCAN single point with density of states (14 atoms, 7×7×7 k-mesh, 12×12×12 k-mesh for the density of states): 90 s on 16 vCPUs (AMD EPYC)."]}}